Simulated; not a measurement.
{"formula": "Ce4PuO10", "space_group": "I4/mmm", "property": "relaxed structure and formation energy", "method": {"name": "r²SCAN+U (U = 1 eV on Ce and 1 eV on Pu)", "program": "dft", "known_error": "On 18 oxides and halides of Np and Pu in our tests, each left out of the fit of its elements' energies, it missed measured formation enthalpies by 0.04 eV per atom on average, but, partly against estimated enthalpies, it put some halides 0.05 to 0.27 too low."}, "notes": ["A learned potential took the relaxation's first steps, and DFT finished it. No distortion of lower symmetry was looked for, except any that an order of spins or orbitals brings, so the crystal may be unstable against one.", "The values with spin–orbit coupling rest on a further run, with no atom moved and the spins started along c. All the others leave it out.", "The hull is built from a list of measured and predicted phases of these elements, in the same method. Most of those were relaxed by a learned potential and then loosely by DFT, which in a few left the potential's cell as it was.", "The energies of the metals with a U, and of O₂, F₂ and Cl₂, each have a shift that is fitted to measured formation enthalpies.", "The density takes Pu's mass number as 244.", "A label such as Ce1 counts that element's sites, in the structure's order.", "The formation energy is relative to Ce's fitted energy, Pu's fitted energy and O₂'s fitted energy.", "The moments on plutonium are the spins alone, without the orbital moment, which opposes the spin and is usually as large or larger. The real moments on plutonium, and their order, may be quite different, or they may vanish.", "Plutonium has no stable isotope, so this crystal is radioactive.", "Its gap is called direct or indirect in the zone of the magnetic cell, which is twice as large as the crystal's primitive cell and folds its bands.", "The formation energy isn't corrected for spin–orbit coupling.", "In our tests on UO₂, CeO₂ and CeF₃, the gap in r²SCAN+U was about 1 to 3 eV too narrow (against the measured gaps in Chen and Kaltsoyannis, J. Phys. Chem. C 126, 11426, 2022; Lukens et al., Chemical Science, 2023; and Itoh et al., Journal of Luminescence, 2009).", "With spin–orbit coupling a gap in r²SCAN+U is usually too narrow, so it needn't be nearer the real one than the gap without.", "r²SCAN+U can choose the wrong magnetic order, or give one to a crystal that really has none."], "caution": "Some of these results are doubtful; see the notes after them.", "values": {"formation_energy_eV_per_atom": -3.737, "energy_above_hull_meV_per_atom": 1, "band_gap_eV": 1.65, "gap_is_direct": true, "least_direct_gap_eV": 1.65, "density_g_per_cm3": 7.99, "volume_Å3_per_atom": 13.37, "magnetic_order": "antiferromagnetic", "kind_of_order_is_decided_in_this_method": true, "net_moment_μB_per_formula_unit": 0.0, "band_gap_with_spin_orbit_eV": 1.36, "dimensions_of_bonding": 3, "is_polar": false, "nearest_neighbours_Å": {"Pu–O": 2.34, "Ce–O": 2.35}, "neighbours": {"Ce1": "8 O at 2.35 Å [CeO₈ cube]", "Ce2": "8 O (4 at 2.35 and 4 at 2.36 Å) [CeO₈ cube]", "Pu": "8 O at 2.34 Å [PuO₈ cube]", "O1": "4 Ce at 2.35 Å", "O2": "2 Pu at 2.34 Å and 2 Ce at 2.36 Å", "O3": "4 Ce at 2.35 Å"}, "shortest_distances_of_other_pairs_Å": {"Ce–Pu": 3.84, "Ce–Ce": 3.84, "Pu–Pu": 3.84}, "lowest_mixture_of_other_formulas": [{"formula": "CeO2", "space_group": "Fm-3m", "share_of_atoms": 0.6, "formation_energy_eV_per_atom": -3.768, "structure_is_from": "the Materials Project"}, {"formula": "CePuO4", "space_group": "R-3m", "share_of_atoms": 0.4, "formation_energy_eV_per_atom": -3.693, "structure_is_from": "Alexandria"}], "energy_above_that_mixture_meV_per_atom": 1}, "structure": {"cell": {"a": 3.842, "c": 27.166}, "sites": [["Ce", "4e", 0, 0, 0.1999], ["Ce", "4e", 0, 0, 0.4002], ["Pu", "2a", 0, 0, 0], ["O", "4d", 0, 0.5, 0.25], ["O", "8g", 0, 0.5, 0.0495], ["O", "8g", 0, 0.5, 0.1498]], "relaxed_in": "r²SCAN+U (U = 1 eV on Ce and 1 eV on Pu)", "before_relaxation": {"source": "a guess, made by putting other elements into another crystal's structure, and relaxing or resizing it with learned potentials", "space_group": "I4/mmm", "cell": {"a": 3.837, "c": 27.139}, "sites": [["Ce", "4e", 0, 0, 0.2], ["Ce", "4e", 0, 0, 0.4], ["Pu", "2a", 0, 0, 0], ["O", "4d", 0, 0.5, 0.25], ["O", "8g", 0, 0.5, 0.0487], ["O", "8g", 0, 0.5, 0.1497]]}}, "notes_on_the_results": {"notes": ["Through its 8 O, Ce1 shares edges with 12 Ce. Through its 8 O, Ce2 shares edges with 8 Ce and 4 Pu. Through its 8 O, Pu shares edges with 8 Ce and 4 Pu.", "Another structure of this formula, one built by analogy in space group C2/m, is level with the crystal, and has nearly the same volume.", "The relaxed crystal is itself among the listed phases, one built by analogy with a form of Ce₄ThO₁₀.", "An order of the f orbitals strains the crystal by up to 0.2% and shifts atoms by up to 0.03 Å, which is averaged out in the structure that is given. Before that averaging, Pu has 8 O (6 at 2.33 and 2 at 2.38 Å).", "Occupations of the f shells' natural orbitals, out of 1 for each spin, with U = 1 eV on Ce and 1 eV on Pu: Ce1, 0.14, 0.06 × 3, 0.04 × 3 in both spins; Ce2, 0.14, 0.07, 0.06 × 2, 0.04, 0.03 × 2 in both spins; Pu, majority 0.99 × 3, 0.98, 0.20, 0.10, 0.09 and minority 0.15, 0.07 × 2, 0.05, 0.04 × 3. These 5f orbitals are found without spin–orbit coupling, which would mix them, so the real states are combinations of them.", "The electrons with a U may settle in several states, and this is the lowest that a search found in this cell. The orbitals with a U have less symmetry than the starting structure, and the atoms were free to follow."]}, "run_times": {"relaxation_and_ground_state": ["The learned potential PET-OMat, first guess at the structure, which DFT may not use (15 atoms): 9 s on 4 vCPUs (AMD EPYC).", "r²SCAN+U single point, 13 runs (spin-polarised): from 28 s to 2.5 min (both of those: 15 atoms, 49 k-points) on 4 vCPUs, summing to 19 min.", "r²SCAN+U single point, 6 runs (30 atoms, spin-polarised): from 57 s (30 k-points, light settings) to 91 s (100 k-points) on 16 vCPUs (Intel Xeon), summing to 7.0 min.", "r²SCAN+U search for the lowest filling of the orbitals, 3 runs (spin-polarised, light settings): from 92 s (30 atoms, 10 k-points) to 5.9 min (15 atoms, 25 k-points) on 4 vCPUs (Intel Xeon), summing to 10 min.", "r²SCAN+U relaxation, 5 runs (15 atoms, spin-polarised): from 2.3 min (49 k-points, 10 steps) to 5.7 min (128 k-points, 8 steps) on 16 vCPUs (Intel Xeon), summing to 18 min.", "r²SCAN+U single point with band energies, 3 runs (30 atoms, spin-polarised): from 55 s (15 k-points, bands at 9 k-points) to 4.5 min (100 k-points, bands at 59 k-points) on 16 vCPUs (Intel Xeon), summing to 7.9 min.", "r²SCAN+U+SOC single point with band energies, 2 runs (30 atoms, 15 k-points): 11 min (bands at 9 k-points) and 1.8 h (with a search for the band edges over many further k-points) on 16 vCPUs (Intel Xeon).", "Together these used 42 vCPU-hours."]}}